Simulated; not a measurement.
{"formula": "TiTaMn4", "space_group": "F-43m", "property": "relaxed structure and formation energy", "method": {"name": "r²SCAN", "program": "dft", "known_error": "On magnetic metals in our tests, it missed measured formation enthalpies by 0.08 eV per atom and volumes by 2% on average. Its competing phases and elements may have used any of our builds. Put on one zero, their energies agreed within 0.13 meV per atom in nine of ten, but about one magnetic run in fifty ended in another state."}, "notes": ["A learned potential took the relaxation's first steps, and DFT finished it. No distortion of lower symmetry was looked for, except any that an order of spins or orbitals brings, so the crystal may be unstable against one.", "In our tests the cohesive energies of 22 transition metals missed by 0.4 eV per atom on average, and a compound carries its elements' errors in proportion.", "The states at the Fermi level are averaged over about 0.1 eV.", "The formation energy is relative to ω-Ti (lower in r²SCAN than its usual form), bcc Ta and antiferromagnetic δ-Mn (lower in r²SCAN than its usual form).", "Our list of phases has no other structure of this formula, so none was compared.", "r²SCAN can give a metal moments that are too large, or that the real one lacks, and can choose the wrong order."], "caution": "Some of these results are doubtful; see the notes after them.", "structure": {"cell": {"a": 6.881}, "sites": [["Ti", "4a", 0, 0, 0], ["Ta", "4c", 0.25, 0.25, 0.25], ["Mn", "16e", 0.6254, 0.6254, 0.6254]], "relaxed_in": "r²SCAN", "before_relaxation": {"source": "a calculated one from the Alexandria database", "space_group": "F-43m", "cell": {"a": 6.781}, "sites": [["Ti", "4a", 0, 0, 0], ["Ta", "4c", 0.25, 0.25, 0.25], ["Mn", "16e", 0.6252, 0.6252, 0.6252]]}}, "values": {"formation_energy_eV_per_atom": -0.069, "energy_above_hull_meV_per_atom": 46, "cohesive_energy_eV_per_atom": 4.33, "band_gap_eV": 0.0, "states_at_fermi_level_per_eV_per_atom": 0.88, "unenhanced_sommerfeld_coefficient_mJ_per_K2_per_mol_of_atoms": 2.08, "density_g_per_cm3": 9.14, "volume_Å3_per_atom": 13.58, "magnetic_order": "antiferromagnetic", "kind_of_order_is_decided_in_this_method": true, "net_moment_μB_per_formula_unit": 0.0, "formation_energy_with_spin_orbit_eV_per_atom": -0.071, "band_gap_with_spin_orbit_eV": 0.0, "states_at_fermi_level_with_spin_orbit_per_eV_per_atom": 0.89, "dimensions_of_bonding": 3, "is_polar": false, "nearest_neighbours_Å": {"Mn–Mn": 2.43, "Ta–Mn": 2.85, "Ti–Mn": 2.85}, "neighbours": {"Ti": "12 Mn at 2.85 Å and 4 Ta at 2.98 Å", "Ta": "12 Mn at 2.85 Å and 4 Ti at 2.98 Å", "Mn": "6 Mn (3 at 2.43 and 3 at 2.44 Å), 3 Ti at 2.85 Å and 3 Ta at 2.85 Å [icosahedron]"}, "lowest_mixture_of_other_formulas": [{"formula": "TaMn2", "space_group": "P6_3/mmc", "share_of_atoms": 0.5, "formation_energy_eV_per_atom": -0.095, "structure_is_from": "the Materials Project"}, {"formula": "TiMn2", "space_group": "P6_3/mmc", "share_of_atoms": 0.5, "formation_energy_eV_per_atom": -0.134, "structure_is_from": "the Materials Project"}], "energy_above_that_mixture_meV_per_atom": 46}, "notes_on_the_results": {"notes": ["The values with spin–orbit coupling rest on a further run, with no atom moved and the spins started along c. All the others leave it out. The coupling's change in the states at the Fermi level is only rough, above all near a band's edge, since its tetrahedra aren't corrected for the bands' curvature.", "The hull is built from a list of measured and predicted phases of these elements, in the same method. Most of those were relaxed by a learned potential and then loosely by DFT, which in a few left the potential's cell as it was. Where a further search of such a phase's structure and magnetic order ended lower and lowers the hull, that result counts.", "The relaxed crystal is itself among the listed phases, one from Alexandria.", "In its magnetic order, a distortion strains the crystal by up to 1.0% and shifts atoms by up to 0.03 Å, which is averaged out in the structure that is given."]}, "run_times": {"relaxation_and_ground_state": ["The learned potential PET-OMat, first guess at the structure, which DFT may not use (6 atoms): 12 s on 4 vCPUs (AMD EPYC).", "r²SCAN single point, 2 runs (6 atoms, spin-polarised): 11 s (5×5×5 k-mesh) and 23 s (8×8×8 k-mesh, light settings) on 4 vCPUs (AMD EPYC).", "r²SCAN relaxation (6 atoms, 8×8×8 k-mesh, spin-polarised, 5 steps): 17 s on 4 vCPUs (AMD EPYC).", "r²SCAN relaxation, 3 runs (spin-polarised): from 14 s (6 atoms, 8×8×8 k-mesh, 7 steps) to 28 s (12 atoms, 216 k-points, 8 steps) on 16 vCPUs (AMD EPYC), summing to 65 s.", "r²SCAN single point, 18 runs: from 6 s (6 atoms, 8×8×8 k-mesh, light settings) to 38 s (12 atoms, 256 k-points, spin-polarised, light settings) on 4 vCPUs (AMD EPYC), summing to 5.5 min.", "r²SCAN single point, 4 runs (12 atoms, spin-polarised): from 11 s (256 k-points, light settings) to 20 s (490 k-points) on 16 vCPUs (AMD EPYC), summing to 64 s.", "r²SCAN single point with band energies (12 atoms, 500 k-points, bands at 149 k-points, spin-polarised): 31 s on 16 vCPUs (Intel Xeon).", "r²SCAN single point with density of states (12 atoms, 108 k-points, 864-point k-mesh for the density of states, spin-polarised): 16 s on 16 vCPUs (AMD EPYC).", "r²SCAN+SOC single point with density of states (12 atoms, 108 k-points, 864-point k-mesh for the density of states): 36 s on 16 vCPUs (AMD EPYC).", "Together these used 83 vCPU-minutes."]}}